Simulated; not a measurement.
{"formula": "Ni2VGa", "space_group": "Fm-3m", "property": "relaxed structure and ground state", "method": {"name": "r²SCANh", "program": "dft", "in_general": "The crystal is relaxed with density functional theory in a plane-wave PAW code, using r²SCANh, a hybrid of r²SCAN with a tenth of exact exchange, with spin. DFT starts from a learned potential's guess (PET-MAD or PET-OMat) where that lies near the starting structure, and from the starting structure too where the guess goes far. A few collinear magnetic orders are tried wherever a moment survives, and the relaxation keeps the starting symmetry unless such an order lowers it. All this is at 0 K, for perfectly ordered crystals, without zero-point energy, spin–orbit coupling, a Hubbard U or long-range dispersion forces. Here r²SCAN relaxes each crystal first and searches its magnetic orders. r²SCANh then relaxes it again on a coarser k-mesh, and its energy is corrected to the usual mesh by the change that r²SCAN shows between the two. That leaves an error of about 2 meV per atom in an insulator, and up to 20 in a metal. Where both functionals give a crystal no moments and a gap of over 0.15 eV, and r²SCAN shows that the coarser mesh displaces its structure, that is corrected in the same way.", "caveats": ["Elemental Ni's magnetic order and energy are in doubt, since its d orbitals have several states. In our tests in HSE06, a ferromagnet of lower symmetry lay 0.05 eV per atom below the cubic one that was compared.", "In a magnetic alloy or element, r²SCANh has several states of the d orbitals, and one of lower symmetry may lie below this one. In our tests in HSE06 one did in four of eight such metals, by 0.04 to 0.21 eV per atom."]}, "notes": ["r²SCANh began from r²SCAN's result, and ran on a coarser k-mesh. Its energy is corrected to the usual mesh by the change that r²SCAN shows between the two, which in a metal leaves it uncertain by 5 to 20 meV per atom.", "Elemental Ni's magnetic order and energy are in doubt, since its d orbitals have several states. In our tests in HSE06, a ferromagnet of lower symmetry lay 0.05 eV per atom below the cubic one that was compared."], "structure": {"cell": {"a": 5.742}, "sites": [["Ni", "8c", 0.25, 0.25, 0.25], ["V", "4a", 0, 0, 0], ["Ga", "4b", 0.5, 0.5, 0.5]], "relaxed_in": "r²SCANh", "starting_structure": "a measured one from the Crystallography Open Database", "before_relaxation": {"space_group": "Fm-3m", "cell": {"a": 5.806}, "sites": [["Ni", "8c", 0.25, 0.25, 0.25], ["V", "4a", 0, 0, 0], ["Ga", "4b", 0.5, 0.5, 0.5]]}}, "values": {"volume_Å3_per_atom": 11.83, "density_g_per_cm3": 8.35, "band_gap_eV": 0.0, "magnetic_order": "ferromagnetic", "net_spin_moment_μB_per_formula_unit": 0.74, "largest_atomic_spin_moment_μB": 0.84}, "measured": ["Measured at an unlisted temperature: a = 5.806 Å (Dopovidi Akademii Nauk Ukrains'koi RSR, page 1329, 1962; COD 1522462). The relaxed volume is 3.3% smaller."], "notes_on_the_results": {"notes": ["Relaxed Ni₂VGa: space group Fm-3m, 4 atoms in the primitive cell, 11.83 Å³ per atom, 8.35 g/cm³", "Neighbours: Ni has 4 V at 2.49 Å, 4 Ga at 2.49 Å and 6 Ni at 2.87 Å. V has 8 Ni at 2.49 Å and 6 Ga at 2.87 Å. Ga has 8 Ni at 2.49 Å and 6 V at 2.87 Å.", "Formation energy: −0.325 eV per atom, from ferromagnetic fcc Ni (space group Fm-3m), bcc V (space group Im-3m) and α-Ga (space group Cmce).", "Magnetism: ferromagnetic, with a net moment of 0.74 μB per formula unit (μ₀M = 0.183 T). The moments within atomic spheres, whose radii are about 0.4 of each atom's shortest bond and so grow with it, are Ni −0.06, V 0.84 μB. r²SCAN gives smaller moments or none. These came from a start with parallel high spins in r²SCANh, which ended 7 meV per atom below its run from r²SCAN's state, before any atom moved. Opposed spins of that size weren't tried, so they may lie lower.", "A second start, with a U on the open shells, didn't converge in at least one of the states that were compared. So a lower state may have been missed, which can lie 0.2 eV per atom below this one. In a magnetic alloy or element, r²SCANh has several states of the d orbitals, and one of lower symmetry may lie below this one. In our tests in HSE06 one did in four of eight such metals, by 0.04 to 0.21 eV per atom.", "r²SCAN had relaxed the crystal to 11.83 Å³ per atom.", "Band gap (r²SCANh): none, so it is a metal."]}, "run_times": {"this_calculation": ["r²SCAN single point, 19 runs: from 4 s (4 atoms, 8×8×8 k-mesh) to 27 s (8 atoms, 432 k-points, spin-polarised, light settings) on 4 vCPUs, summing to 3.5 min.", "r²SCAN relaxation, 2 runs (4 atoms, 4 steps): 10 s (9×9×9 k-mesh) and 15 s (16×16×16 k-mesh) on 4 vCPUs (Intel Xeon).", "r²SCAN relaxation, 4 runs (4 atoms, 16×16×16 k-mesh, spin-polarised): from 6 s (4 steps) to 12 s (5 steps) on 16 vCPUs, summing to 34 s.", "r²SCANh single point, 2 runs (4 atoms, 8×8×8 k-mesh): 15 s and 91 s (spin-polarised) on 16 vCPUs (AMD EPYC).", "r²SCANh single point, with its SCF unconverged, 2 runs (4 atoms, 8×8×8 k-mesh, spin-polarised): 23 to 38 s each on 16 vCPUs.", "r²SCANh relaxation, 2 runs (4 atoms, 8×8×8 k-mesh): 2.1 min (4 steps) and 4.1 min (spin-polarised, 2 steps) on 16 vCPUs.", "Together these used 2.8 vCPU-hours."]}}